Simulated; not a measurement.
{"formula": "C5H6N3Br", "space_group": "P-1", "property": "relaxed structure and formation energy", "method": {"name": "r²SCAN+rVV10", "program": "dft", "known_error": "On molecular and organic crystals with hydrogen in our tests, none with a Hubbard U, it put 14 formation energies 0.1 eV per atom below their measured enthalpies, and made volumes 5% too small, on average. Its competing phases and elements may have used any of our builds. Put on one zero, their energies agreed within 0.13 meV per atom in nine of ten, but about one magnetic run in fifty ended in another state."}, "notes": ["The hull is built from a list of measured and predicted phases of these elements, in the same method. Most of those were relaxed by a learned potential and then loosely by DFT, which in a few left the potential's cell as it was.", "The formation energy leaves out zero-point energy, which matters with so much hydrogen, and in our tests those of compounds rich in N–H bonds lay 0.06 to 0.19 eV per atom below their measured enthalpies.", "The cohesive energy is relative to free atoms, and not to free molecules.", "An organic compound can lie far above the hull and still keep, since its bonds change only over high barriers.", "A label such as C1 counts that element's sites, in the structure's order.", "The formation energy is relative to graphite, H₂ molecules, N₂ molecules and solid Br₂.", "Our list of phases has no other structure of this formula, so none was compared.", "In a crystal of molecules, the gap in r²SCAN+rVV10 was typically 35 to 45% narrower than by G₀W₀ in our tests."], "values": {"formation_energy_eV_per_atom": -0.037, "energy_above_hull_meV_per_atom": 280, "cohesive_energy_eV_per_atom": 4.6, "band_gap_eV": 2.87, "gap_is_direct": false, "least_direct_gap_eV": 2.92, "density_g_per_cm3": 1.94, "volume_Å3_per_atom": 10.73, "magnetic_order": "none", "dimensions_of_bonding": 0, "is_polar": false, "nearest_neighbours_Å": {"H–N": 1.02, "C–H": 1.09, "C–N": 1.33, "C–C": 1.39, "C–Br": 1.89}, "neighbours": {"C1": "2 C at 1.39 Å (118° apart) and 1 Br at 1.89 Å", "C2 and C4": "1 H at 1.09 Å, 1 N at 1.33 Å and 1 C at 1.39 Å (N–C–C 121 to 122°)", "C3": "3 N (1 at 1.34, 1 at 1.35 and 1 at 1.36 Å)", "C5": "3 H (2 at 1.09 and 1 at 1.10 Å) and 1 N at 1.44 Å", "H1": "1 N at 1.02 Å, facing 1 N at 1.95 Å (N–H···N 177°)", "H2, H3, H4, H5 and H6": "1 C at 1.09 to 1.10 Å", "N1 and N3": "2 C at 1.33 to 1.36 Å (117° apart)", "N2": "1 H at 1.02 Å and 2 C at 1.34 and 1.44 Å (C–N–C 122°)", "Br": "1 C at 1.89 Å"}, "lowest_mixture_of_other_formulas": [{"formula": "NH4Br", "space_group": "P-43m", "share_of_atoms": 0.4, "formation_energy_eV_per_atom": -0.6, "structure_is_from": "the Materials Project"}, {"formula": "C3H6N6", "space_group": "P2_1/c", "share_of_atoms": 0.333, "formation_energy_eV_per_atom": -0.23}, {"formula": "C", "share_of_atoms": 0.267}], "energy_above_that_mixture_meV_per_atom": 280}, "measured": ["Measured at an unlisted temperature: a = 3.990 Å, b = 9.862 Å, c = 10.006 Å, α = 61.57°, β = 83.84° and γ = 87.45° (Yang et al., Acta Crystallographica E, 2011; COD 2233270). The relaxed volume is 6.5% smaller. In the measured cell, the relaxed fractional coordinates put every atom but H within 0.24 Å of its measured place, and every H within 0.38 Å. A measured place of H is often rough, above all where it was found with X-rays, which hardly see H and put it too near the atom that it is bonded to.", "Measured: volume 11.47 Å³/atom (293 K, diffraction)."], "structure": {"cell": {"a": 3.845, "b": 9.418, "c": 9.921, "alpha": 65.48, "beta": 83.9, "gamma": 94.62}, "sites": [["C", "2i", 0.0247, 0.0115, 0.2305], ["C", "2i", 0.1277, 0.1481, 0.0993], ["C", "2i", 0.1532, 0.7132, 0.7908], ["C", "2i", 0.1762, 0.9777, 0.6505], ["C", "2i", 0.4353, 0.56, 0.6758], ["H", "2i", 0.1664, 0.4771, 0.9009], ["H", "2i", 0.2848, 0.1466, 0.0023], ["H", "2i", 0.2729, 0.0806, 0.5458], ["H", "2i", 0.3123, 0.3626, 0.3649], ["H", "2i", 0.2873, 0.5898, 0.5815], ["H", "2i", 0.5165, 0.5618, 0.287], ["N", "2i", 0.0381, 0.2857, 0.0867], ["N", "2i", 0.2403, 0.5746, 0.801], ["N", "2i", 0.2629, 0.8409, 0.6596], ["Br", "2i", 0.1516, 0.8152, 0.2484]], "relaxed_in": "r²SCAN+rVV10", "before_relaxation": {"source": "a measured one from the Crystallography Open Database", "space_group": "P-1", "cell": {"a": 3.99, "b": 9.862, "c": 10.006, "alpha": 61.57, "beta": 83.84, "gamma": 87.45}, "sites": [["C", "2i", 0.0086, 0.0125, 0.2352], ["C", "2i", 0.1196, 0.1469, 0.101], ["C", "2i", 0.1772, 0.7164, 0.7958], ["C", "2i", 0.1934, 0.9749, 0.6545], ["C", "2i", 0.4717, 0.5543, 0.695], ["H", "2i", 0.2201, 0.4982, 0.8952], ["H", "2i", 0.2605, 0.1407, 0.0239], ["H", "2i", 0.2648, 0.064, 0.566], ["H", "2i", 0.3186, 0.3903, 0.333], ["H", "2i", 0.3489, 0.5906, 0.607], ["H", "2i", 0.4843, 0.5538, 0.2663], ["N", "2i", 0.0176, 0.2834, 0.0874], ["N", "2i", 0.2779, 0.5784, 0.8098], ["N", "2i", 0.2888, 0.8455, 0.6679], ["Br", "2i", 0.1555, 0.8213, 0.254]]}}, "notes_on_the_results": {"notes": ["DFT reaches this structure both by itself and after a learned potential has taken the relaxation's first steps. No distortion of lower symmetry was looked for, except any that an order of spins or orbitals brings, so the crystal may be unstable against one.", "Its volume ends 6% smaller than in the measured structure from which it began. The calculation leaves out thermal and zero-point expansion.", "The strongest bonds, judged by their lengths, form separate C₅H₆N₃Br groups, and the shortest contact between those is H–N at 1.95 Å. Between atoms other than H it is N–N at 2.97 Å.", "No moments survive from a start with parallel spins.", "The band gap is indirect, from the zone-boundary point k = (0.5, 0.5, 0.5) to the zone-boundary point k = (0.5, −0.5, 0). The least direct gap lies at a point near k = (0.44, −0.5, 0.22). Here k is in the reciprocal axes of the conventional cell."]}, "run_times": {"relaxation_and_ground_state": ["The learned potential PET-MAD, first guess at the structure, which DFT may not use (30 atoms): 22 s on 4 vCPUs (Intel Xeon).", "r²SCAN+rVV10 single point, 2 runs (30 atoms, 36 k-points, spin-polarised): 9 to 10 s each on 16 vCPUs (AMD EPYC).", "r²SCAN+rVV10 relaxation, 5 runs (30 atoms): from 6 s (20 k-points, 3 steps) to 26 s (36 k-points, 17 steps) on 16 vCPUs (AMD EPYC), summing to 72 s.", "r²SCAN+rVV10 single point with band energies, 2 runs (30 atoms, 36 k-points): 6 s (bands at 45 k-points) and 8 s (bands at 130 k-points) on 16 vCPUs (AMD EPYC).", "Together these used 29 vCPU-minutes."]}}